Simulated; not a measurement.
{"formula": "Sr2(Cl2)(SeO4)2", "space_group": "C2/m", "property": "orbital make-up of the electronic states", "method": {"name": "r²SCAN, with Löwdin's projections of the states", "program": "our DFT code", "known_error": "In our tests on 61 crystals, our DFT code and VASP agreed within 0.05 eV on a centre and 1 point on a share nine times in ten, but another choice of orbitals often changes a share by 10 to 60% of itself, and typically moves a centre by 0.1 eV, or by 0.3 for an early metal's d and 0.7 for a metal's p."}, "notes": ["Our DFT code projects the states on free atoms' orbitals, made orthogonal by Löwdin's method, and our own script averages over energy, so counts and shares are approximate.", "A shell's centre is the mean energy of the middle 80% of its filled states, over all its element's atoms, and its marks are the means around their 10% and 90% points. Its count includes its share of the bonds, so a formally empty shell has one too.", "What a shell has below the lowest energy that is counted, as in the 2s bands of N, O and F, is left out, so its count can be short.", "Energies are from the valence-band top, and states are counted down to −12 eV. A shell may have gaps between its marks, so its centre is a mean and needn't be a level. Weight in a distant band can pull a mark far out, and the centre too.", "The shares of the highest filled and the lowest empty state are means over any states that are degenerate with them. Those within 0.3 eV can differ, since a flatter band nearby can outweigh that state.", "The rest of the states lies in shells that aren't named, such as most elements' outer s, or in no orbital, as between the atoms. Most metals' empty p shells aren't projected on, so their neighbours' counts and shares take in part of that weight.", "The empty d shell of Sr is projected on for the shares, and not for the counts.", "The d shell of Sr is wide enough to take in part of the neighbours' states, so its weight in the filled states can be too high.", "These states are calculated without spin–orbit coupling, which would split Se 4p.", "The remaining notes are on the crystal's structure and ground state.", "The gap in r²SCAN is typically 20 to 30% too narrow, by our tests."], "structure": {"cell": {"a": 11.862, "b": 6.652, "c": 7.065, "beta": 101.02}, "sites": [["Sr", "4i", 0.2042, 0, 0.3101], ["Se", "4i", 0.1386, 0, 0.7507], ["Cl", "4i", 0.4909, 0, 0.8571], ["O", "4i", 0.0022, 0, 0.7542], ["O", "4i", 0.2152, 0, 0.9683], ["O", "8j", 0.1733, 0.1948, 0.6265]], "relaxed_in": "r²SCAN", "starting_structure": "a calculated one from the Alexandria database"}, "values": {"filled_shells": {"Se 4p": {"electrons_per_atom": 1.4, "centre_eV": -5.02, "lower_mark_eV": -5.2, "upper_mark_eV": -3.7}, "Cl 3p": {"electrons_per_atom": 4.8, "centre_eV": -2.53, "lower_mark_eV": -5.4, "upper_mark_eV": -0.4}, "O 2p": {"electrons_per_atom": 5.0, "centre_eV": -1.86, "lower_mark_eV": -5.3, "upper_mark_eV": -0.3}}, "shares_within_0.3_eV_of_the_valence_band_top_percent": {"O 2p": 84, "Cl 3p": 14, "Sr 4d": 1, "the rest": 1}, "shares_within_0.3_eV_of_the_conduction_band_bottom_percent": {"Cl 3p": 87, "Sr 4d": 2, "O 2p": 1, "the rest": 11}, "shares_of_the_highest_filled_state_percent": {"O 2p": 67, "Cl 3p": 32, "the rest": 1}, "shares_of_the_lowest_empty_state_percent": {"Cl 3p": 82, "Sr 4d": 2, "O 2p": 1, "the rest": 15}}, "ground_state": {"method": "r²SCAN", "program": "our DFT code", "energy_above_hull_meV_per_atom": 88, "magnetic_order": "none"}, "run_times": {"this_property": ["Our DFT code, r²SCAN single point with density of states, 2 runs (14 atoms, 100 k-points, 800-point k-mesh for the density of states): 42 to 54 s each on 16 vCPUs (Intel Xeon).", "Of these, the runs added for the analysis of the shells (methods run: r²SCAN) used 11 vCPU-minutes.", "Of these, the runs added for the analysis of the band edges (methods run: r²SCAN) used 14 vCPU-minutes.", "A calculation may also rest on runs that weren't added for it."]}}